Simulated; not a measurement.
{"formula": "EuMn2Sb2", "space_group": "P-3m1", "property": "Bader charges", "method": {"name": "r²SCAN+rVV10, with Bader's analysis of the density", "program": "our DFT code", "known_error": "In our tests on over 100 crystals, our DFT code's and VASP's mean charges of an element differed by 0.01 e in the median, and by about 0.3 e at most, in perchlorates, where our DFT code's match a calculation with all the electrons."}, "notes": ["A Bader charge is not an oxidation state: in a salt it's usually smaller, and in an alloy it also counts how the atoms share the space.", "Our own script averages the atoms' charges, and gives any maximum of the density on a bond between two like atoms of a non-metal or metalloid to those atoms.", "Electrons between the atoms, as in an electride, count as an atom's unless the density has a maximum there.", "The values leave out spin–orbit coupling.", "The remaining notes are on the crystal's structure and ground state.", "r²SCAN can make the volume of a compound of divalent Eu 5% too small.", "r²SCAN+rVV10 can give a metal moments that are too large, or that the real one lacks, and can choose the wrong order.", "r²SCAN's large moments on Mn made several metals' volumes over 5% too large in our tests."], "caution": "The crystal's structure or ground state is in some doubt; see the notes after the results.", "structure": {"cell": {"a": 4.53, "c": 7.508}, "sites": [["Eu", "1a", 0, 0, 0], ["Mn", "2d", "1/3", "2/3", 0.3801], ["Sb", "2d", "1/3", "2/3", 0.741]], "relaxed_in": "r²SCAN+rVV10", "starting_structure": "a measured one from the Crystallography Open Database"}, "values": {"mean_charges_e": {"Eu": 1.35, "Mn": 0.72, "Sb": -1.39}, "mean_basin_volumes_Å3": {"Eu": 21.6, "Mn": 16.9, "Sb": 39.0}}, "ground_state": {"method": "r²SCAN+rVV10", "program": "our DFT code", "energy_above_hull_meV_per_atom": 0, "magnetic_order": "ferrimagnetic", "kind_of_order_is_decided_in_this_method": false}, "notes_on_the_results": {"notes": ["The remaining notes are on the crystal's structure and ground state.", "The magnetic order is undecided, since the lowest states are too close to rank with confidence.", "In its magnetic order, a distortion shifts atoms by up to 0.02 Å, which is averaged out in the structure that is given.", "r²SCAN puts europium's filled 4f states too high, which often closes a gap, and then makes its magnetic order unreliable. In that functional the crystal's electrons nearly fill whole bands, so the real one may well be a semiconductor.", "Spin–orbit coupling takes the ground state's density of states at the Fermi level from 0.12 to 0.34 per eV per atom."]}, "run_times": {"this_property": ["Our DFT code, r²SCAN+rVV10 single point with Bader charges (5 atoms, 900 k-points, spin-polarised): 42 s on 16 vCPUs (AMD EPYC)."]}}